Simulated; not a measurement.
{"formula": "Na(C2H5O2N)(NO3)", "space_group": "Cc", "property": "large polarons", "method": {"name": "r²SCAN, by Fröhlich's model and Feynman's solution of it, from the band masses, the Born charges and the vibrations at Γ", "program": "dft", "known_error": "In our tests on six simple semiconductors and halides, the electrons' coupling lay within 20% of the value that follows from measurements in five (listed by Devreese, arXiv:cond-mat/0004497) and was half of it in CuCl (whose measured phonon we took from memory), and holes, edges of d or f bands and compounds of Pb, Bi or Po weren't tested."}, "notes": ["Masses are in electron masses, at the polar phonons' energy from each band edge, and α is the Fröhlich coupling. The model leaves out short-range forces, which can trap a carrier whatever its α.", "Here k is in the reciprocal vectors of the cell that is given.", "The remaining notes are on the crystal's structure and ground state.", "The gap in r²SCAN is typically 20 to 30% too narrow, by our tests."], "caution": "Some of these results are doubtful; see the notes after them.", "values": {"electron_frohlich_coupling": 13.6, "electron_polaron_binding_meV": null, "electron_polaron_mass_m_e": null, "hole_frohlich_coupling": 13.2, "hole_polaron_binding_meV": null, "hole_polaron_mass_m_e": null, "mean_longitudinal_polar_phonon_meV": 35}, "structure": {"cell": {"a": 14.257, "b": 5.23, "c": 9.041, "beta": 119.05}, "sites": [["Na", "4a", 0, 0.2454, 0], ["C", "4a", 0.2216, 0.3073, 0.7894], ["C", "4a", 0.2416, 0.4084, 0.2853], ["O", "4a", 0.0083, 0.0333, 0.277], ["O", "4a", 0.1835, 0.2959, 0.1479], ["O", "4a", 0.3158, 0.3088, 0.4169], ["O", "4a", 0.4831, 0.2378, 0.9551], ["O", "4a", 0.4901, 0.0542, 0.7456], ["N", "4a", 0.2855, 0.1978, 0.9607], ["N", "4a", 0.4938, 0.2529, 0.8253], ["H", "4a", 0.1369, 0.271, 0.7438], ["H", "4a", 0.2436, 0.2099, 0.7039], ["H", "4a", 0.2473, 0.2233, 0.0324], ["H", "4a", 0.2989, 0.0034, 0.9513], ["H", "4a", 0.3584, 0.2875, 1.0208]], "relaxed_in": "r²SCAN", "starting_structure": "a measured one from the Crystallography Open Database"}, "ground_state": {"method": "r²SCAN", "program": "dft", "energy_above_hull_meV_per_atom": 343, "magnetic_order": "none"}, "notes_on_the_results": {"notes": ["ε∞ is 2.27 and ε₀ is 5.80, and 1/ε∞ − 1/ε₀, as a mean over directions, is 0.266. The longitudinal polar modes that screen most lie between 12 and 180 meV. One mean stands for them only roughly.", "Electrons, at the zone-boundary point k = (1, 0, 0): the conductivity mass is 4.5, and α uses ⟨√m⟩² = 5.2. Summed over the polar modes, α is 13.58, and with a mean phonon of 35 meV the length √(ħ/2mω) is 4.6 Å. The polaron is bound by 779 meV, and its mass is 5500. With the band's anisotropy, the coupling is taken to add to the polaron's mass as α = 16.53 would in a round band. By direction and band, the masses run from about 2.8 to 19 or more, so one mass stands for them only roughly. The polaron's binding and mass count as no value, since so strongly coupled a carrier may well trap itself and hop, which a large polaron's model doesn't describe.", "Holes, at Γ: the conductivity mass is 3.8, and α uses ⟨√m⟩² = 5.0. Summed over the polar modes, α is 13.24, and with a mean phonon of 34 meV the length √(ħ/2mω) is 4.7 Å. The polaron is bound by 736 meV, and its mass is 9000. With the band's anisotropy, the coupling is taken to add to the polaron's mass as α = 19.25 would in a round band. By direction and band, the masses run from about 2.3 to 170 or more, so one mass stands for them only roughly. The polaron's binding and mass count as no value, since so strongly coupled a carrier may well trap itself and hop, which a large polaron's model doesn't describe.", "The lowest vibration at Γ, at 19 cm⁻¹, is too near zero to tell whether the crystal would distort."]}, "run_times": {"this_property": ["r²SCAN DFPT Γ-point phonons, permittivity and Born charges with their ground state (30 atoms, 36 k-points, further k-points of its own for the field's response): 86 s on 16 vCPUs (AMD EPYC).", "r²SCAN single point with band energies, 2 runs (30 atoms, 36 k-points, bands at 105 k-points): 17 to 21 s each on 16 vCPUs (AMD EPYC).", "Together these used 33 vCPU-minutes."]}}